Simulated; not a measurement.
{"formula": "CoAuO2", "space_group": "P6_3/mmc", "property": "band gap", "method": {"name": "HSE06, without phonons or spin–orbit coupling, but for the values that name the coupling", "program": "dft", "known_error": "In our tests on eight compounds of Cr, Fe, Co or Ni without moments, HSE06's gap was always wider than the measured one, by 0.5 to 2.3 eV, about as much as it lay above plain r²SCAN's."}, "notes": ["If this gap lies between the filled and the empty d levels of Co, HSE06 may overstate it, since in pyrite it sets such levels over 1 eV farther apart than GW does (Zhang and Jiang, 2021, Front. Chem. 9, 747972).", "HSE06's band edges were sought on its k-mesh, at points where the ground state's bands lie at or near their edges, and where its own levels pointed to a narrower gap. So a place that symmetry doesn't fix is usually taken from those bands, and is only rough.", "The change that spin–orbit coupling makes to the gap is from HSE06 made self-consistent with it.", "Coordinates of k are in the reciprocal axes of the conventional cell."], "structure": {"cell": {"a": 2.89, "c": 12.145}, "sites": [["Co", "2a", 0, 0, 0], ["Au", "2c", "1/3", "2/3", 0.25], ["O", "4f", "1/3", "2/3", 0.0783]], "relaxed_in": "r²SCAN+U (U = 2.3 eV on Co)", "starting_structure": "a calculated one from the Materials Project"}, "values": {"band_gap_eV": 1.42, "gap_type": "indirect", "valence_top_at": "M", "conduction_bottom_at": "near k = (0.34, 0, 0)", "least_direct_gap_eV": 2.32, "least_direct_gap_at": "near k = (0.44, 0, 0)", "band_gap_with_spin_orbit_eV": 1.28, "least_direct_gap_with_spin_orbit_eV": 2.15}, "ground_state": {"method": "r²SCAN+U", "program": "dft", "energy_above_hull_meV_per_atom": 0, "band_gap_eV": 0.7, "band_gap_with_spin_orbit_eV": 0.59, "magnetic_order": "none"}, "run_times": {"this_property": ["HSE06 single point with band energies, 2 runs (8 atoms, 243 k-points): 16 s (bands at 9 k-points) and 17 s (bands at 6 k-points) on 16 vCPUs (AMD EPYC).", "r²SCAN single point, 2 runs (8 atoms): 6 s (128 k-points) and 9 s (507 k-points) on 4 vCPUs (AMD EPYC).", "r²SCAN single point with band energies, 3 runs (8 atoms, 363 k-points): from 8 s (bands at 14 k-points) to 14 s (bands at 127 k-points) on 4 vCPUs (AMD EPYC), summing to 32 s.", "r²SCAN+SOC single point with band energies (8 atoms, 162 k-points, with a search for the band edges over many further k-points): 4 s on 16 vCPUs (Intel Xeon).", "HSE06+SOC single point with band energies (8 atoms, 243 k-points, bands at 2 k-points): 1.8 min on 16 vCPUs (AMD EPYC).", "Together these used 41 vCPU-minutes.", "Of these, the runs added for a hybrid functional (methods run: HSE06) used 4.5 vCPU-minutes.", "Of these, the runs added for HSE06 with spin–orbit coupling (methods run: r²SCAN, HSE06, r²SCAN+SOC, HSE06+SOC) used 37 vCPU-minutes.", "A calculation may also rest on runs that weren't added for it."]}}